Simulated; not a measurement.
{"step": "Al(CH3)2ClF* → Al(CH3)2F* + Cl*", "face": "RuAl(110)", "about": "Part of a network of reactions for the thermal atomic layer deposition of RuAl on itself. The slab was cut from the crystal at rev-vdW-DF2's lattice (a = 2.993 Å), and is 6.3 Å thick, with its lowest 50% of atoms held and Al and Ru outermost. In rev-vdW-DF2 its surface energy is 42% above that of the lowest face that was tried, (100), at chemical potentials midway between those of the film's equilibria with its two neighbouring solids. In rev-vdW-DF2's tests of this slab with Cl, CO and an adatom, a finer k-mesh than the energies' moved an energy of adsorption by up to 0.007 eV (0.4%), a wider cell (where the site was the same) by 0.01 eV (0.6%), and more held layers by 0.05 eV (2.7%), where the percentages are of those energies' mean size. The clean slab has no moment in rev-vdW-DF2, but r²SCAN+rVV10 has a magnetic state that is 1 meV an atom lower, which isn't used.", "method": "Plane-wave PAW DFT in our DFT code. rev-vdW-DF2 made the structures and vibrations, from starts that learned potentials proposed, and r²SCAN+rVV10, optB88-vdW and RPBE are single points on those structures. optB88-vdW is close kin to rev-vdW-DF2, so their agreement shows little, and RPBE has no dispersion, so it binds large fragments too weakly. A star marks what is adsorbed. Each fragment is alone in its cell on a clean face, where a film that grows is crowded and rough. Energies are electronic, with no zero-point energy unless they say so. The slab is Al32Ru32, with its lowest 32 atoms held, in a cell of 1.01 nm² by 25 Å, with a dipole correction. Its k-mesh is 2×2 shifted for structures and 3×3 for energies, which are extrapolated from a Gaussian smearing of 0.2 eV. Each energy had a search for lower electronic states. rev-vdW-DF2's also tested for a magnet, and the other methods have spin only where it found one. Wavenumbers are with the slab held still, so by the reduced mass the stretch of a bond to one of its atoms is too low, by up to about half where that atom is much the lighter. Reactants and products are each at their lowest found, and apart, from runs that aren't among those timed here. Atoms count as bonded within 1.22 times the sum of their covalent radii plus 0.1 Å, and hollows of different stacking aren't told apart.", "search": "The learned potential PET-MAD began 18 scans and 40 guesses with the bonds half made, and refined the lowest, which it also tried at 24 other places. Another learned potential climbed from 32 copies of the lowest tops. DFT tried 3 of the lowest paths, and a lower one may exist. Moves between sites and conformers are taken to be faster than the step. One calculator jumped between all these structures, which is the likely cause of any warning on its trajectory's energy.", "known_errors": ["Against 15 barriers of small molecules on Ru, Rh, Ir and NiAl, derived from measurements (three are those of functionals that match molecular beams, one of them RPBE), the mean absolute error was 0.41 eV (46% of the mean size) in rev-vdW-DF2, 0.50 (55%) in r²SCAN+rVV10, 0.35 (39%) in optB88-vdW and 0.16 (18%) in RPBE. On average rev-vdW-DF2 put the 7 from the gas 0.56 eV (77%) too low, the 5 splittings on the surface 0.29 eV (31%) too low and the 3 recombinations 0.28 eV (22%) too high. In rev-vdW-DF2, 29 differences between them of over 0.2 eV (0.87 on average) were 58% off, and 86% had the right sign. So rev-vdW-DF2 missed our pass mark (0.2 eV and 25%, with differences under 50% off and 85% right in sign). RPBE met it. Trends between faces are barely tested. No measured case had a halogen, a precursor or a large ligand, or was on Mo or a silicide.", "In all 26 whole reactions that were checked against tabulated enthalpies (of metal halides, carbonyls and RuO₄), all four methods put the way from the gaseous precursor to the film too far uphill, by a mean 1.6 to 1.9 eV a molecule (47% to 57% of the mean size). Their spread doesn't show this error, and how it's shared among the steps is unknown.", "A random 162 steps were searched again on PET-MAD alone, about three times as hard and from another seed. In rev-vdW-DF2 its top was over 0.1 eV lower (about 14% of a typical barrier) in 24, and that much higher in 11. Only 10 of the lower ones were converged saddles that lead to the products, and those were at most 0.5 eV lower.", "As a test of the program alone, VASP made r²SCAN+rVV10 single points on the same structures for 1099 steps of smaller fragments without spin. Its barriers differed from our DFT code's by a mean 0.004 eV (0.6% of their mean size), and by at most 0.03."], "outcome": "The top is a saddle that was converged on DFT's forces, with a negative curvature along its mode. DFT relaxations from its two sides gave the structures before and after it. Those could stop at 0.05 eV/Å, so either may be a shelf and no true minimum.", "top_above_the_reactants_eV": {"rev-vdW-DF2": 0.05, "r²SCAN+rVV10": 0.04, "optB88-vdW": 0.04, "RPBE": 0.0, "range": "0.05 eV, of values near zero (0.01 eV without RPBE)"}, "reaction_energy_eV": {"rev-vdW-DF2": -0.43, "r²SCAN+rVV10": -0.44, "optB88-vdW": -0.48, "RPBE": -0.53, "range": "0.10 eV, 21% of their mean size (0.05 eV without RPBE)", "signs": "agree"}, "rates": {"about": "By transition-state theory, at kT/h over the highest in free energy of the top and the two sides, with no tunnelling, diffusion or count of equivalent paths. Where two fragments meet, a constant is per site, and is to be multiplied by both coverages. The adsorbate's atoms vibrate harmonically on a rigid slab, with imaginary modes and those under 50 cm⁻¹ raised to that, which understates the entropy of what is loosely bound.", "°C": [200, 300, 400], "forward": {"rev-vdW-DF2_zero_point_change_to_the_top_eV": -0.01, "rev-vdW-DF2_prefactor_over_the_top_at_300_°C_per_s": "3.1e+12", "log10_rate_constant_per_s": {"rev-vdW-DF2": [12.1, 12.2, 12.2], "r²SCAN+rVV10": [12.1, 12.2, 12.2], "optB88-vdW": [12.1, 12.2, 12.3], "RPBE": [12.6, 12.6, 12.6], "range": [0.5, 0.4, 0.4], "range_without_RPBE": [0.0, 0.0, 0.1]}}, "backward": {"rev-vdW-DF2_zero_point_change_to_the_top_eV": -0.02, "rev-vdW-DF2_prefactor_over_the_top_at_300_°C_per_s": "1.5e+12", "log10_rate_constant_per_s": {"rev-vdW-DF2": [7.3, 8.1, 8.7], "r²SCAN+rVV10": [7.2, 8.1, 8.7], "optB88-vdW": [6.9, 7.8, 8.4], "RPBE": [6.8, 7.7, 8.3], "range": [0.5, 0.4, 0.4], "range_without_RPBE": [0.4, 0.3, 0.3]}}}, "in_rev-vdW-DF2": {"apart": {"Al(CH3)2ClF*": "Al to 2 Al and 1 Ru; C to 2 Ru; H to 1 Ru; Cl to 1 Al and 2 Ru; F to 1 Al", "Al(CH3)2F*": "Al to 2 Al and 2 Ru; C to 1 Ru; F to 1 Al", "Cl*": "Cl to 1 Al and 2 Ru"}, "along_the_path": {"before": {"eV_against_the_top_on_the_structures_mesh": -0.04, "parting_Al1–Cl10_Å": 2.79, "bonded": "Al to 2 Al and 1 Ru; C to 2 Ru; H to 1 Ru; Cl to 1 Al and 2 Ru; F to 1 Al"}, "top": {"eV_against_the_top_on_the_structures_mesh": 0.0, "parting_Al1–Cl10_Å": 3.46, "bonded": "Al to 2 Al and 1 Ru; C to 2 Ru; H to 1 Ru; Cl to 2 Ru; F to 1 Al"}, "after": {"eV_against_the_top_on_the_structures_mesh": -0.03, "parting_Al1–Cl10_Å": 4.11, "bonded": "Al to 2 Al and 1 Ru; C to 2 Ru; H to 1 Ru; Cl to 1 Al and 2 Ru; F to 1 Al"}}, "at_the_top": {"bonds_to_the_slab_Å": {"Al1–Ru(s)": [2.42], "Al1–Al(s)": [2.89, 2.91], "C6–Ru(s)": [2.29, 2.46], "H8–Ru(s)": [1.87], "Cl10–Ru(s)": [2.45, 2.47], "F11–Al(s)": [2.03]}, "own_bonds_Å": {"Al1–C2": 1.95, "Al1–C6": 2.31, "Al1–H7": 2.02, "C6–H8": 1.18, "Al1–F11": 1.8}, "bader_charge_e": -0.54, "bader_charges_e": {"Al1": 2.14, "C2": -0.73, "C6": -0.48, "Cl10": -0.53, "F11": -0.94}, "work_function_eV": {"clean": 4.91, "with_it": 4.68}, "d_band_centre_of_the_bonded_atoms_when_clean_eV": -0.83, "largest_move_of_a_slab_atom_Å": 0.2, "wavenumbers_cm-1": "33i 48 66 88 114 144 150 176 200 209 219 249 297 327 365 507 643 659 668 717 911 1180 1209 1395 1401 1430 1505 2105 2732 2935 2941 3016 3021", "structure_Å": "Al1 0.00 0.00 2.28; C2 -0.42 -0.71 4.05; H3 0.22 -1.58 4.28; H4 -0.29 0.04 4.84; H5 -1.47 -1.05 4.08; C6 2.25 0.35 1.92; H7 1.80 0.67 2.90; H8 2.87 1.35 1.81; H9 3.01 -0.37 2.27; Cl10 -3.38 0.70 2.02; F11 -0.22 1.78 2.15; Al(s) -1.53 -0.57 -0.10; Al(s) 0.05 1.97 0.14; Ru(s) 1.05 -0.48 0.16; Ru(s) 2.69 1.84 0.01; Ru(s) -2.56 1.91 0.03; Ru(s) -4.15 -0.54 0.07"}}, "run_times": ["a search for a fragment's poses with the learned potential PET-MAD (75 atoms): 720 s on 16 vCPUs (Intel Xeon).", "a search for a step's saddles with the learned potential PET-MAD (75 atoms): 415 s on 16 vCPUs (Intel Xeon).", "rev-vdW-DF2 search for a saddle and its ends in our DFT code, with the learned potential PET-MAD choosing the steps, 2 runs (75 atoms): 264 to 346 s each on 16 vCPUs (AMD EPYC).", "rev-vdW-DF2 relaxation of a slab in our DFT code (64 atoms): 22 s on 16 vCPUs (AMD EPYC).", "rev-vdW-DF2 single point on a slab in our DFT code, with a search for lower electronic states, 3 runs (64 to 75 atoms): 15 to 615 s each on 16 vCPUs (AMD EPYC, Intel Xeon).", "r²SCAN+rVV10 single point on a slab in our DFT code, with a search for lower electronic states, 2 runs (64 to 75 atoms): 187 to 202 s each on 16 vCPUs (Intel Xeon).", "optB88-vdW single point on a slab in our DFT code, with a search for lower electronic states, 2 runs (64 to 75 atoms): 29 to 60 s each on 16 vCPUs (AMD EPYC, Intel Xeon).", "RPBE single point on a slab in our DFT code, with a search for lower electronic states, 2 runs (64 to 75 atoms): 24 to 40 s each on 16 vCPUs (AMD EPYC, Intel Xeon).", "searches for saddles and their ends with a learned potential, and not DFT (75 atoms): 30 s on one shared H100.", "rev-vdW-DF2 force constants of an adsorbate by finite differences in our DFT code, 2 runs (75 atoms): 505 to 1,031 s each on 16 vCPUs (Intel Xeon)."]}